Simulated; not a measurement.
{"property": "adsorption energy beyond DFT", "adsorbate": "Cl", "adsorbate_name": "chlorine atom", "adsorbate_formula": "Cl", "surface": "bare Cu(100)", "series": ["Adsorption of single atoms on bare Cu(100), changing the element", "Adsorption of Cl on bare Cu, changing the face"], "definition": "The energy of the slab with one adsorbate, less those of the relaxed clean slab and the free adsorbate, so that a negative one means binding. It has no zero-point, thermal or spin–orbit term.", "slab": "The slab was cut from the bulk crystal, with 4 atomic layers. The lowest 2 are held at the bulk's places. Its cell has 64 Cu, and one adsorbate on one side, which is 0.99 per nm².", "structures": "A value beyond DFT is from single points on r²SCAN+rVV10's lattice and structures, and not at its own minimum. The structure with the adsorbate is the lowest found in which it stays whole, from poses that learned potentials proposed. It is bonded to 4 Cu of the surface.", "methods": {"RPA": "Exact exchange and the RPA's correlation on PBEsol's orbitals, with PAW, cutoffs of 570 eV for the orbitals and 200 eV for the response, and the DFT code's own corrections for that cutoff and for the mesh. It takes the whole slab, without spin, in a cell 20 Å high, with a shifted 2×2 mesh, and the free adsorbate in a box, spin-polarised, with 1 unpaired electron. The slab has Fermi–Dirac smearing of 0.1 eV.", "the functionals": "Plane-wave PAW DFT, with a dipole correction and Gaussian smearing of 0.2 eV, extrapolated to none. r²SCAN+rVV10 relaxed the slabs at a cutoff of 570 eV with a shifted 2×2 mesh, and their energies are single points with a shifted 4×4 mesh. rev-vdW-DF2, vdW-DF2 and RPBE each relaxed the lowest structure and its references again, with no search of its own (so a looser form may be lower in it) and with the slab scaled to its own lattice, at 510 eV (570 for vdW-DF2). The free adsorbate is in a box, at Γ with 0.01 eV of smearing. The DFT code's cutoffs are the middle of a smooth edge, and its single points have its search for lower electronic states. The slab's runs have no spin, and that with the adsorbate was tested for a magnetic state."}, "known_errors": {"beyond DFT": "This sort of face and adsorbate is unchecked against measurements. Against 14 measured energies of H, O, I, CH₃, CO and NO on late transition metals, RPA erred by 0.12 eV (6%) on average, which met our marks; r²SCAN+rVV10 erred by 0.54 eV (27%) in the same cases. In tests of convergence alone, a finer mesh or a higher response cutoff moved the RPA by 0.01 eV (1%) on average.", "the functionals": "Against 21 measured energies of atoms, CH₃, CO and NO on late transition metals, most at a higher coverage than ours, r²SCAN+rVV10 failed our check. It missed them by 0.55 eV on average (23% of their mean), always binding too strongly, and changes between like cases by 0.14 eV (38%). The other methods' errors in the energies were 20% in rev-vdW-DF2, 8% in vdW-DF2 and 8% in RPBE. For CO and NO alone r²SCAN+rVV10's error was 51%, and it put CO on another site on 4 of 5 metals where it is measured on top. None of those adsorbates had Cl. Against the RPA on its own structures, on Cu, Ru, Mo and TiN, r²SCAN+rVV10 bound molecules more strongly by 0.42 eV on average (44%, in 38 cases), and atoms and radicals by 0.45 eV (12%, in 17). rev-vdW-DF2 did so by 21% and 13%. In 70 random cases, two searches that were at least as thorough as this one differed by over 0.05 eV in five (by up to 1.2 eV, or about 50%), and in a sixth only one of them found a minimum with the molecule whole. So a lower structure is missed in a few per cent or more. In 25 cases, 1.3 to 2 times the area moved the energy by 0.02 eV on average (1%), and 0.19 at most. On ten metallic faces two more held layers moved CO's and O's energies by 0.06 eV on average (2%), and by 0.13 at most."}, "adsorption_energy_eV": {"RPA": -3.27, "r²SCAN+rVV10": -3.86, "rev-vdW-DF2": -3.57, "vdW-DF2": -3.04, "RPBE": -3.09}, "agreement": "All the methods agree on the sign.", "structure": {"about": "In Å, from the slab's nearest atom, with z along the outward normal.", "cell_ang": [[10.07, 0.0, 0.0], [0.0, 10.07, 0.0], [0.0, 0.0, 22.0]], "adsorbate": ["Cl 1.29 1.29 1.63"], "nearest_atoms_of_the_slab": ["Cu 0.00 0.00 0.00", "Cu 0.00 2.58 0.00", "Cu 2.58 2.58 0.00", "Cu 2.58 0.00 0.00", "Cu 1.29 1.29 -1.81", "Cu -1.21 1.29 -1.78", "Cu 1.29 -1.21 -1.78", "Cu 1.29 3.79 -1.78", "Cu 3.79 1.29 -1.78", "Cu -2.50 0.03 -0.06"]}, "run_times": ["the RPA on PBEsol's orbitals, in the DFT code, 2 runs (64 to 65 atoms): 127 to 129 s each on one H100.", "the RPA on PBEsol's orbitals, for the free adsorbate, in the DFT code (1 atoms): 16 s on one H200."]}